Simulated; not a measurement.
{"formula": "Ti2Cr2C3", "space_group": "C2/m", "property": "relaxed structure and formation energy", "method": {"name": "r²SCAN", "program": "dft", "known_error": "On magnetic metals in our tests, it missed measured formation enthalpies by 0.08 eV per atom and volumes by 2% on average. Its competing phases and elements may have used one too. Put on one zero, their energies agreed within 0.13 meV per atom in nine of ten, but about one magnetic run in fifty ended in another state."}, "notes": ["A learned potential took the relaxation's first steps, and DFT finished it. No distortion of lower symmetry was looked for, except any that an order of spins or orbitals brings, so the crystal may be unstable against one.", "The hull is built from a list of measured and predicted phases of these elements, in the same method. Most of those were relaxed by a learned potential and then loosely by DFT, which in a few left the potential's cell as it was.", "In our tests the cohesive energies of 22 transition metals missed by 0.4 eV per atom on average, and a compound carries its elements' errors in proportion.", "The states at the Fermi level are averaged over about 0.1 eV.", "A label such as C1 counts that element's sites, in the structure's order.", "Our list of phases has no other structure of this formula, so none was compared.", "r²SCAN puts the magnetic metals Cr, Fe and Co too low in energy beside many of their compounds, so one that has been made can seem unstable, most of all where that element is among its competing phases. In our tests, the formation energies of CoSb, Co₂P, Zr₂Co, HfCo₂, FeGe, FeSi and Cr₃Si lay about 0.1 to 0.2 eV per atom above measured ones, but those of Pt's alloys with Cr or Fe (CrPt₃, FePt, FePt₃ and Fe₃Pt) lay about as far below.", "r²SCAN can give a metal moments that are too large, or that the real one lacks, and can choose the wrong order."], "caution": "Some of these results are doubtful; see the notes after them.", "structure": {"cell": {"a": 10.034, "b": 2.995, "c": 5.098, "beta": 106.27}, "sites": [["Ti", "4i", 0.382, 0, 0.1383], ["Cr", "4i", 0.1477, 0, 0.3466], ["C", "2a", 0, 0, 0], ["C", "4i", 0.2438, 0, 0.7428]], "relaxed_in": "r²SCAN", "before_relaxation": {"source": "a calculated one, made by putting other elements into a structure from the Materials Project or the Crystallography Open Database and relaxing it with the learned potential PET-OMat", "space_group": "C2/m", "cell": {"a": 10.134, "b": 2.982, "c": 5.099, "beta": 107.14}, "sites": [["Ti", "4i", 0.3835, 0, 0.143], ["Cr", "4i", 0.1502, 0, 0.3426], ["C", "2a", 0, 0, 0], ["C", "4i", 0.2436, 0, 0.7416]]}}, "values": {"formation_energy_eV_per_atom": -0.535, "energy_above_hull_meV_per_atom": 27, "cohesive_energy_eV_per_atom": 6.13, "band_gap_eV": 0.0, "states_at_fermi_level_per_eV_per_atom": 0.44, "unenhanced_sommerfeld_coefficient_mJ_per_K2_per_mol_of_atoms": 1.04, "density_g_per_cm3": 5.32, "volume_Å3_per_atom": 10.5, "magnetic_order": "antiferromagnetic", "kind_of_order_is_decided_in_this_method": true, "net_moment_μB_per_formula_unit": 0.0, "dimensions_of_bonding": 3, "is_polar": false, "nearest_neighbours_Å": {"Cr–C": 1.96, "Ti–C": 2.1}, "neighbours": {"Ti": "5 C (1 at 2.10 and 4 at 2.15 Å), 7 Cr at 2.83 to 3.11 Å and 5 Ti (2 at 2.99, 2 at 3.03 and 1 at 3.08 Å)", "Cr": "4 C (1 at 1.96 and 3 at 1.98 Å), 4 Cr (2 at 2.67 and 2 at 2.99 Å) and 7 Ti at 2.83 to 3.11 Å", "C1": "2 Cr at 1.96 Å and 4 Ti at 2.15 Å", "C2": "3 Cr at 1.98 Å and 3 Ti (1 at 2.10 and 2 at 2.15 Å)"}, "lowest_mixture_of_other_formulas": [{"formula": "TiC", "space_group": "Fm-3m", "share_of_atoms": 0.571, "formation_energy_eV_per_atom": -0.98, "structure_is_from": "the Materials Project"}, {"formula": "Cr3C2", "space_group": "Pnma", "share_of_atoms": 0.357, "formation_energy_eV_per_atom": -0.004, "structure_is_from": "the Materials Project"}, {"formula": "Cr", "share_of_atoms": 0.071}], "energy_above_that_mixture_meV_per_atom": 27}, "notes_on_the_results": {"notes": ["The formation energy is relative to ω-Ti (lower in r²SCAN than its usual form), antiferromagnetic bcc Cr and graphite.", "The relaxed crystal is itself among the listed phases, one from Alexandria.", "In its magnetic order, a distortion strains the crystal by up to 0.2%, which is averaged out in the structure that is given."]}, "run_times": {"relaxation_and_ground_state": ["r²SCAN single point, 19 runs: from 9 s (7 atoms, 135 k-points, spin-polarised) to 63 s (14 atoms, 630 k-points, spin-polarised) on 4 vCPUs, summing to 12 min.", "r²SCAN single point, 7 runs (spin-polarised, light settings): from 6 s (7 atoms, 640 k-points) to 37 s (28 atoms, 160 k-points) on 16 vCPUs (AMD EPYC), summing to 1.7 min.", "r²SCAN single point, 2 runs (spin-polarised, light settings): 3 s (14 atoms, 320 k-points) and 4 s (28 atoms, 160 k-points) on one H100 GPU.", "r²SCAN relaxation, 4 runs (7 atoms, spin-polarised): from 29 s (540 k-points, 7 steps) to 73 s (432 k-points, 9 steps) on 4 vCPUs (Intel Xeon), summing to 3.3 min.", "r²SCAN relaxation, 2 runs (14 atoms, spin-polarised): 56 s (300 k-points, 6 steps) and 74 s (280 k-points, 7 steps) on 16 vCPUs (AMD EPYC).", "r²SCAN single point with band energies (14 atoms, 630 k-points, bands at 824 k-points, spin-polarised): 57 s on 16 vCPUs (AMD EPYC).", "Together these used 2.3 vCPU-hours and 7 s of an H100."]}}